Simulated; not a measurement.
{"formula": "KCuPuSe2S", "space_group": "P2_1/m", "property": "relaxed structure and formation energy", "method": {"name": "r²SCAN+rVV10", "program": "dft", "known_error": "On compounds of Pa to Cm in our tests, with or without rVV10, it missed over 50 measured formation enthalpies by 0.07 to 0.08 eV per atom and 147 volumes by 2.2% on average."}, "notes": ["The values with spin–orbit coupling rest on a further run, with no atom moved and the spins started along c. All the others leave it out. With Pa to Cm we haven't tested the coupling's effect on the formation energy against measurement, and it can differ much between functionals and between programs.", "The hull is built from a list of measured and predicted phases of these elements, in the same method. Most of those were relaxed by a learned potential and then loosely by DFT, which in a few left the potential's cell as it was.", "In our tests the cohesive energies of 22 transition metals missed by 0.4 eV per atom on average, and a compound carries its elements' errors in proportion.", "In our tests the cohesive energies of Th to Cm missed by up to 1 eV per atom.", "The density takes Pu's mass number as 244.", "The states at the Fermi level are averaged over about 0.1 eV.", "A label such as Se1 counts that element's sites, in the structure's order.", "Our list of phases has no other structure of this formula, so none was compared.", "A partly filled 5f shell has several states in r²SCAN, and a calculation can end in one that is up to 0.1 eV per atom above the lowest, with another gap and another ranking of the magnetic orders.", "The moments on plutonium are the spins alone, without the orbital moment, which opposes the spin and is usually as large or larger. The real moments on plutonium, and their order, may be quite different, or they may vanish. With five 5f electrons plutonium's real moment is about 1 μB at most, and with six it is zero, so a larger spin here doesn't mean a larger real moment.", "Plutonium has no stable isotope, so this crystal is radioactive.", "r²SCAN puts the filled 5f levels of plutonium too high and the empty ones too low, which can close a gap.", "r²SCAN+rVV10 can give a metal moments that are too large, or that the real one lacks, and can choose the wrong order."], "caution": "Some of these results are doubtful; see the notes after them.", "values": {"formation_energy_eV_per_atom": -1.351, "energy_above_hull_meV_per_atom": 45, "cohesive_energy_eV_per_atom": 4.22, "band_gap_eV": 0.0, "states_at_fermi_level_per_eV_per_atom": 0.49, "unenhanced_sommerfeld_coefficient_mJ_per_K2_per_mol_of_atoms": 1.15, "density_g_per_cm3": 5.72, "volume_Å3_per_atom": 25.99, "magnetic_order": "antiferromagnetic", "kind_of_order_is_decided_in_this_method": false, "net_moment_μB_per_formula_unit": 0.0, "formation_energy_with_spin_orbit_eV_per_atom": -1.349, "band_gap_with_spin_orbit_eV": 0.0, "dimensions_of_bonding": 3, "is_polar": false, "nearest_neighbours_Å": {"Cu–Se": 2.45, "Pu–S": 2.74, "K–S": 3.23}, "neighbours": {"K": "2 S at 3.23 Å and 5 Se (2 at 3.33, 2 at 3.35 and 1 at 3.45 Å)", "Cu": "4 Se (1 at 2.45, 1 at 2.46 and 2 at 2.48 Å) and 2 Cu at 2.72 Å [CuSe₄ tetrahedron, angles 104 to 113°]", "Pu": "3 S at 2.74 Å and 3 Se (1 at 2.79 and 2 at 2.81 Å) [PuS₃Se₃ octahedron, angles 84 to 95°]", "Se1": "1 Cu at 2.45 Å, 2 Pu at 2.81 Å and 3 K (2 at 3.33 and 1 at 3.45 Å)", "Se2": "3 Cu (1 at 2.46 and 2 at 2.48 Å), 1 Pu at 2.79 Å and 2 K at 3.35 Å", "S": "3 Pu at 2.74 Å and 2 K at 3.23 Å"}, "shortest_distances_of_other_pairs_Å": {"Cu–Pu": 3.37, "K–Cu": 3.72}, "lowest_mixture_of_other_formulas": [{"formula": "KCuPuSe3", "space_group": "Cmcm", "share_of_atoms": 0.667, "formation_energy_eV_per_atom": -1.345, "structure_is_by_analogy": true}, {"formula": "KCuPuS3", "space_group": "Cmcm", "share_of_atoms": 0.333, "formation_energy_eV_per_atom": -1.497, "structure_is_by_analogy": true}], "energy_above_that_mixture_meV_per_atom": 45}, "structure": {"cell": {"a": 8.634, "b": 4.051, "c": 9.316, "beta": 106.87}, "sites": [["K", "2e", 0.2147, 0.25, 0.2454], ["Cu", "2e", 0.0781, 0.25, 0.5897], ["Pu", "2e", 0.6746, 0.25, 0.1554], ["Se", "2e", 0.105, 0.25, 0.8591], ["Se", "2e", 0.7848, 0.25, 0.4685], ["S", "2e", 0.5405, 0.25, 0.8499]], "relaxed_in": "r²SCAN+rVV10", "before_relaxation": {"source": "a calculated one from the Open Quantum Materials Database", "space_group": "P2_1/m", "cell": {"a": 8.476, "b": 4.057, "c": 9.657, "beta": 108.25}, "sites": [["K", "2e", 0.2391, 0.25, 0.2659], ["Cu", "2e", 0.0782, 0.25, 0.5941], ["Pu", "2e", 0.68, 0.25, 0.15], ["Se", "2e", 0.091, 0.25, 0.8521], ["Se", "2e", 0.7771, 0.25, 0.4556], ["S", "2e", 0.5363, 0.25, 0.8583]]}}, "notes_on_the_results": {"notes": ["DFT reaches this structure both by itself and after a learned potential has taken the relaxation's first steps. No distortion of lower symmetry was looked for, except any that an order of spins or orbitals brings, so the crystal may be unstable against one.", "Through its 4 Se, Cu shares edges with 2 Cu and 2 Pu, and corners with 2 Cu (Cu–Se–Cu 109°) and 1 Pu. Through its 3 Se and 3 S, Pu shares edges with 2 Cu and 4 Pu, and a corner with 1 Cu. That count leaves out K.", "The formation energy is relative to bcc K, fcc Cu, distorted δ-Pu (not its usual form, antiferromagnetic in r²SCAN+rVV10, unlike the real metal), trigonal Se and orthorhombic S₈.", "The magnetic order is undecided, since the lowest states are too close to rank with confidence."]}, "run_times": {"relaxation_and_ground_state": ["The learned potential PET-OMat, first guess at the structure, which DFT may not use (12 atoms): 6 s on 4 vCPUs (AMD EPYC).", "r²SCAN+rVV10 single point, 2 runs (12 atoms, 36 k-points, spin-polarised): 3.2 to 8.9 min each on 4 vCPUs (Intel Xeon).", "r²SCAN+rVV10 single point, 17 runs (spin-polarised): from 30 s (12 atoms, 160 k-points, light settings) to 27 min (24 atoms, 84 k-points, light settings) on 16 vCPUs, summing to 89 min.", "r²SCAN+rVV10 single point (48 atoms, 40 k-points, spin-polarised, light settings): 14 min on 32 vCPUs (AMD EPYC).", "r²SCAN+rVV10 relaxation, 3 runs (spin-polarised): from 2.6 min (12 atoms, 120 k-points, 7 steps) to 5.5 min (24 atoms, 72 k-points, 6 steps) on 16 vCPUs, summing to 13 min.", "r²SCAN+rVV10 single point with band energies (24 atoms, 144 k-points, bands at 119 k-points, spin-polarised): 17 min on 32 vCPUs (Intel Xeon).", "r²SCAN+rVV10 single point with density of states (24 atoms, 36 k-points, 288-point k-mesh for the density of states, spin-polarised): 3.0 min on 16 vCPUs (Intel Xeon).", "r²SCAN+rVV10+SOC single point with density of states (24 atoms, 36 k-points, 288-point k-mesh for the density of states): 20 min on 16 vCPUs (AMD EPYC).", "Together these used 50 vCPU-hours."]}}